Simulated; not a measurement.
{"formula": "GaAl4P5", "space_group": "Imm2", "property": "point defect", "of": {"defect": "Cr on Ga's site"}, "method": {"name": "r²SCAN supercell at one k-point, searched from several starting structures in PBEsol, corrected for its size, and set against HSE06's band edges", "program": "VASP 6.6.1, with our DFT code for the band edges and the permittivity, and pydefect 0.10.1 for the correction", "known_error": "Twenty-nine levels of Ti to Cu, nearly all in tetrahedral semiconductors, were 0.2 eV from measured ones on average, but both in gaps of over 3.5 eV were 0.8 too high; formation energies were 0.5 eV off for Schottky and Frenkel pairs, nearly all in halides, and a like calculation of neutral oxygen vacancies was 0.8 eV off."}, "notes": ["Where Cr has a partly filled d or f shell, its levels are less sure, since r²SCAN misplaces such a shell.", "Only the nearest neighbours are listed, so longer bonds may be left out.", "The remaining notes are on the crystal's structure and ground state.", "The gap in r²SCAN is typically 20 to 30% too narrow, by our tests."], "caution": "Some of these results are doubtful; see the notes after them.", "structure": {"cell": {"a": 3.873, "b": 19.354, "c": 5.471}, "sites": [["Ga", "2a", 0, 0, 0], ["Al", "4d", 0, 0.1998, 0.0002], ["Al", "4d", 0, 0.4002, 0], ["P", "2b", 0, 0.5, 0.7497], ["P", "4d", 0, 0.0999, 0.7497], ["P", "4d", 0, 0.3, 0.7502]], "relaxed_in": "r²SCAN", "starting_structure": "a guess, made by putting other elements into another crystal's structure, and relaxing or resizing it with learned potentials"}, "values": {"host_band_gap_eV": 2.27, "stable_charges": [1, 0, -1], "transition_levels": [{"charges": "+1/0", "above_valence_band_eV": 0.85, "below_conduction_band_eV": 1.42}, {"charges": "0/-1", "above_valence_band_eV": 1.58, "below_conduction_band_eV": 0.7}], "formation_energy_with_fermi_level_at_valence_band_top_eV": {"+1": 0.71, "0": 1.56, "-1": 3.14, "-2": 5.5}, "formation_energy_with_fermi_level_in_mid_gap_eV": 1.56, "growth_for_these_energies": {"favours_the_defect": "most", "chemical_potentials_from_elements_at_0_K_eV": {"Cr": -1.0, "Ga": -0.91}, "in_equilibrium_with": ["solid AlP from the Materials Project", "solid CrP from the Materials Project"]}, "unpaired_electrons": {"+1": 2, "0": 3, "-1": 4}, "capture_of_a_carrier": {"charge_before": 1, "captures": "electron", "zero_phonon_line_eV": 1.42, "relaxation_energy_eV": 0.26, "mean_phonon_energy_meV": 38, "huang_rhys_factor": 6.9, "classical_barrier_to_nonradiative_capture_eV": 1.27, "emission_peak_if_radiative_eV": 1.16, "emission_width_at_300_K_eV": 0.3}}, "ground_state": {"method": "r²SCAN", "program": "our DFT code", "energy_above_hull_meV_per_atom": 2, "magnetic_order": "none"}, "notes_on_the_results": {"notes": ["Charges from +3 to −3 were calculated, in a supercell of 50 atoms whose images lie 9.5 Å apart. There, at one mean-value k-point, away from Γ, VASP relaxed 33 defect structures with PBEsol, and then, with r²SCAN, the best at each charge that the defect held. A relaxation stops, often at its first step in the second functional, once it is predicted to gain under 4 meV more in the first or 8 meV in the second, and that gain is counted. One that runs out of steps may have up to 50 meV left. The size correction (after Kumagai and Oba) uses a static permittivity of 9.9.", "Aligned by the mean electrostatic potential, HSE06's valence-band top lies 0.31 eV below r²SCAN's, and its conduction-band bottom 0.05 eV above r²SCAN's, whose gap is 1.91 eV with the supercell's settings. Unless it is said below, a deep level stays put while those edges move, so its depth changes by that edge's shift.", "At a charge of +1, with two unpaired electrons and 82% of the atoms' spin on one Cr, it has 4 P at 2.32 Å, where Ga had 4 P at 2.37 Å. At a charge of 0, with three unpaired electrons and 88% of the atoms' spin on one Cr, it has 4 P at 2.37 Å, where Ga had 4 P at 2.37 Å. At a charge of −1, with four unpaired electrons and 91% of the atoms' spin on one Cr, it has 4 P at 2.40 Å, where Ga had 4 P at 2.37 Å.", "These energies put the crystal 2 meV per atom above its competing phases of other formulas, which is within the functional's error, so it is taken as level with them, which narrows the chemical potentials' range or fixes them.", "At a charge of +1 the defect can capture an electron from the conduction-band bottom, which frees 1.42 eV. The atoms then move, by 1.8 amu^½ Å in mass-weighted distance, and give 0.26 eV to phonons, so the emission peaks at 1.16 eV. Of that relaxation, 0.05 eV is the correction for the cell's size, mostly for the ions' polarisation beyond it. The motion and its forces are only those within the cell. By the forces that set off that motion, the phonons' mean energy is 38 meV, and so the Huang–Rhys factor is 6.9. That makes the band 0.23 eV wide at half its height in the cold, and 0.30 eV at 300 K. The two states' parabolas cross 1.3 eV up, which is the classical barrier to capture without light. Any error in HSE06's gap passes into these energies. Stiff modes rule the phonons' mean energy, so the Huang–Rhys factor is a lower bound. This isn't the light of a transition within Cr's own d or f shells, which wasn't calculated. In our tests in GaN, this method's emission peaks were 0.15 to 0.9 eV too low.", "With the Fermi level at the valence-band top, the formation energy is 2.31 eV at a charge of +3. By these runs that charge is never stable, and in a larger cell the defect may not keep it."]}, "run_times": {"this_property": ["Our DFT code, r²SCAN single point (10 atoms, 48 k-points): 7 s on 4 vCPUs (AMD EPYC).", "Our DFT code, HSE06 single point with band energies (10 atoms, 64 k-points, bands at 2 k-points): 63 s on 16 vCPUs (AMD EPYC).", "Our DFT code, r²SCAN single point with band energies (10 atoms, 144 k-points, bands at 4 k-points): 11 s on 4 vCPUs (AMD EPYC).", "Our DFT code, r²SCAN DFPT Γ-point phonons, permittivity and Born charges with their ground state (10 atoms, 80 k-points, further k-points of its own for the field's response): 35 s on 16 vCPUs (AMD EPYC).", "pydefect, finite-size charge corrections, 36 runs: 2 to 4 s each on 4 vCPUs (Intel Xeon), summing to 75 s.", "Its runs, timed or not, include those on the perfect crystal, and any on an element, but not those behind its hull of competing phases."]}}